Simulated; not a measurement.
{"material": "amorphous Mg₀.₇Ga₀.₃O₁.₁₅ on 3C-SiC", "family": "amorphous insulators on silicon, germanium and other cubic channels", "design": {"channel": "3C-SiC", "host": "Mg", "guest": "Ga", "share": 0.3, "nitrogen": 0}, "what": "one cell of amorphous Mg₀.₇Ga₀.₃O₁.₁₅", "formula": "Ga18Mg42O69", "method": "Quenched from the melt with the learned potential PET-MAD, which also gave the vibrations, and relaxed with its cell in r²SCAN (our DFT code). The gap with vibrations is from one snapshot, so its difference from the gap at rest is noisy. A gap is at Γ. It passes over one filled level for every 20 anions, and up to as many empty ones that are spread over fewer than ten atoms. The optical permittivity is from r²SCAN in VASP.", "check_against_measurements": {"summary": "This method failed its check, against internal photoemission from one group on 12 channels and photoemission from seven groups on silicon. Between channels, a change in the insulator's conduction edge over the channel's valence edge was 0.68 eV off (root mean square), where 0.5 was allowed and predicting no change gives 0.70. A change of insulator was 0.69 eV off for electrons, against 0.64, and 0.87 for holes, against 0.92. Without silica, both were about twice as far off as predicting no change. Against internal photoemission, the conduction edges of insulators other than silica lay 0.5 eV too low on silicon, on average, and 0.5 eV too high on germanium. Barriers for holes were 0.7 eV too high on average, and Al₂O₃'s and HfO₂'s on silicon 0.9 to 2.3 eV too high. Nine of the alloy channels weren't compared, SiGe among them. The channel's gap, which the barrier for electrons subtracts, is unchecked, as are the density, the permittivity and the bonds.", "properties": {}}, "caveats": ["By our own rule, a cell is partly crystallised if its cations' strongest Bragg peak is over half a perfect crystal's. Glassy ones have 0.15 to 0.4 of it, and some lie between.", "The hybrid's gaps of these glasses can miss those of real films by about 2 eV either way. Silica's is 9.9 eV against a measured 8.9 (Afanas'ev and Stesmans, 2000)."], "quench_ps": 14.1, "partly_crystallised": false, "density_g_cm3": 3.662, "optical_permittivity_zz": 3.059, "gap_ev": {"r2scan": 3.052, "hse06": 4.105, "dielectric_dependent_pbe0": 5.58, "dielectric_dependent_pbe0_with_vibrations": 5.308}, "cations": {"Ga": {"anions_around": 4.167, "median_bond_angstrom": 1.865}, "Mg": {"anions_around": 4.619, "median_bond_angstrom": 2.022}}, "largest_force_left_ev_angstrom": 0.045, "structure_from_learned_potential": {"lattice_angstrom": [[11.544, 0.0, 0.0], [0.0, 11.544, 0.0], [0.0, 0.0, 11.544]], "sites_fractional": [["O", 0.2031, 0.8319, 0.8618], ["Mg", 0.8364, 0.7287, 0.6504], ["O", 0.0448, 0.5981, 0.4505], ["Mg", 0.8337, 0.2185, 0.5866], ["O", 0.7398, 0.8738, 0.6679], ["O", 0.1132, 0.4287, 0.5858], ["O", 0.8137, 0.1039, 0.7065], ["O", 0.3389, 0.059, 0.7776], ["Ga", 0.12, 0.2718, 0.589], ["Mg", 0.4396, 0.0746, 0.9131], ["O", 0.9658, 0.6158, 0.675], ["O", 0.6789, 0.9615, 0.412], ["O", 0.5203, 0.9436, 0.9901], ["O", 0.4539, 0.5383, 0.2158], ["Mg", 0.0623, 0.1748, 0.863], ["O", 0.0846, 0.8106, 0.3922], ["Mg", 0.4766, 0.4842, 0.3824], ["O", 0.5365, 0.476, 0.9506], ["Ga", 0.9134, 0.3711, 0.2645], ["Mg", 0.0117, 0.2415, 0.1009], ["Ga", 0.4009, 0.9735, 0.652], ["Mg", 0.6656, 0.018, 0.7085], ["Mg", 0.5736, 0.2303, 0.663], ["Mg", 0.6916, 0.4561, 0.6076], ["Mg", 0.294, 0.7518, 0.7401], ["Ga", 0.8744, 0.9794, 0.0567], ["O", 0.6303, 0.706, 0.2961], ["Ga", 0.0092, 0.1368, 0.3879], ["Mg", 0.3691, 0.491, 0.9091], ["Ga", 0.9051, 0.3909, 0.7902], ["O", 0.6329, 0.481, 0.4484], ["O", 0.5332, 0.0509, 0.6127], ["O", 0.3796, 0.5251, 0.513], ["O", 0.8876, 0.0404, 0.397], ["Ga", 0.7738, 0.1585, 0.8662], ["O", 0.2127, 0.4608, 0.3093], ["O", 0.4521, 0.3198, 0.3835], ["O", 0.8074, 0.9946, 0.9077], ["O", 0.9772, 0.8724, 0.6022], ["Ga", 0.5549, 0.4726, 0.1103], ["Mg", 0.3783, 0.9168, 0.1016], ["O", 0.2219, 0.2635, 0.4611], ["O", 0.3016, 0.2109, 0.2201], ["O", 0.9529, 0.4026, 0.1097], ["Mg", 0.5628, 0.3077, 0.9049], ["Mg", 0.7099, 0.3423, 0.3888], ["Mg", 0.1367, 0.9884, 0.0883], ["Mg", 0.2794, 0.5558, 0.1919], ["O", 0.4019, 0.0847, 0.4246], ["Mg", 0.313, 0.2501, 0.7744], ["O", 0.2524, 0.5107, 0.0318], ["O", 0.6964, 0.6223, 0.642], ["O", 0.3899, 0.7503, 0.0683], ["O", 0.0017, 0.8675, 0.0624], ["Mg", 0.7563, 0.0801, 0.3047], ["O", 0.5147, 0.8912, 0.2257], ["Mg", 0.2492, 0.6858, 0.9875], ["O", 0.7425, 0.0365, 0.1382], ["O", 0.2891, 0.0437, 0.0208], ["Mg", 0.5728, 0.0921, 0.4496], ["Mg", 0.4714, 0.7665, 0.9117], ["O", 0.042, 0.4668, 0.8333], ["Mg", 0.6787, 0.2107, 0.1361], ["Ga", 0.5855, 0.8438, 0.3691], ["Mg", 0.0684, 0.7152, 0.5783], ["O", 0.3338, 0.7136, 0.3402], ["O", 0.9922, 0.0831, 0.0815], ["Mg", 0.3758, 0.6935, 0.5062], ["O", 0.7198, 0.2702, 0.9824], ["Ga", 0.2006, 0.9754, 0.7803], ["O", 0.5351, 0.3121, 0.1309], ["O", 0.8467, 0.3844, 0.6442], ["O", 0.5845, 0.4025, 0.7287], ["O", 0.5364, 0.7619, 0.5005], ["O", 0.1643, 0.6943, 0.1659], ["O", 0.4047, 0.2438, 0.9224], ["O", 0.1362, 0.2688, 0.9928], ["O", 0.9872, 0.2185, 0.5229], ["Mg", 0.5967, 0.7643, 0.6739], ["O", 0.7945, 0.2585, 0.2548], ["O", 0.62, 0.7206, 0.848], ["O", 0.4442, 0.8344, 0.7201], ["Mg", 0.0386, 0.8332, 0.8972], ["Ga", 0.1997, 0.3086, 0.3082], ["Mg", 0.4666, 0.7115, 0.2173], ["O", 0.1388, 0.0537, 0.3995], ["Ga", 0.6268, 0.9229, 0.1089], ["O", 0.5919, 0.1437, 0.2791], ["O", 0.8938, 0.7727, 0.8282], ["O", 0.1555, 0.2053, 0.7249], ["O", 0.0457, 0.2575, 0.2754], ["Mg", 0.6768, 0.645, 0.4584], ["Mg", 0.643, 0.5529, 0.8268], ["Ga", 0.9468, 0.6138, 0.8378], ["O", 0.7071, 0.5164, 0.1266], ["Mg", 0.2042, 0.5223, 0.4706], ["O", 0.2407, 0.9246, 0.625], ["Ga", 0.466, 0.2361, 0.2521], ["Ga", 0.9581, 0.7016, 0.3717], ["Ga", 0.3732, 0.2268, 0.488], ["O", 0.9119, 0.2517, 0.8656], ["O", 0.0476, 0.6541, 0.9643], ["O", 0.2432, 0.9275, 0.2136], ["Mg", 0.4244, 0.439, 0.6528], ["Ga", 0.2057, 0.7918, 0.2886], ["Mg", 0.8017, 0.4208, 0.0247], ["O", 0.8175, 0.5083, 0.8728], ["Mg", 0.1707, 0.5112, 0.7198], ["O", 0.91, 0.6784, 0.2211], ["O", 0.3045, 0.4241, 0.7701], ["Mg", 0.9562, 0.4806, 0.5386], ["Mg", 0.279, 0.0555, 0.317], ["O", 0.0507, 0.0026, 0.8289], ["Ga", 0.0161, 0.713, 0.111], ["Mg", 0.2874, 0.2136, 0.0407], ["O", 0.6765, 0.2298, 0.5189], ["O", 0.3548, 0.6497, 0.855], ["Mg", 0.7444, 0.6744, 0.1755], ["Mg", 0.1055, 0.4406, 0.9918], ["O", 0.8666, 0.4299, 0.3987], ["O", 0.2238, 0.6622, 0.616], ["Mg", 0.107, 0.9382, 0.5113], ["Mg", 0.9027, 0.9572, 0.7384], ["Mg", 0.7451, 0.8189, 0.8984], ["O", 0.7387, 0.8136, 0.0708], ["O", 0.4119, 0.2673, 0.6321], ["O", 0.8295, 0.738, 0.4613], ["Mg", 0.8264, 0.9109, 0.4958], ["O", 0.6123, 0.1498, 0.8165]]}, "structure_after_r2scan": {"lattice_angstrom": [[11.447, -0.196, 0.034], [-0.196, 11.727, 0.209], [0.034, 0.209, 11.425]], "sites_fractional": [["O", 0.204, 0.8273, 0.8681], ["Mg", 0.8393, 0.7344, 0.6545], ["O", 0.0458, 0.5988, 0.4469], ["Mg", 0.8364, 0.2249, 0.5841], ["O", 0.7452, 0.8779, 0.6626], ["O", 0.1141, 0.4285, 0.5858], ["O", 0.8242, 0.107, 0.706], ["O", 0.339, 0.0526, 0.7715], ["Ga", 0.1204, 0.2742, 0.585], ["Mg", 0.4728, 0.0792, 0.8831], ["O", 0.9587, 0.6152, 0.673], ["O", 0.6751, 0.9629, 0.4107], ["O", 0.5106, 0.9584, 0.9958], ["O", 0.4537, 0.5428, 0.2124], ["Mg", 0.0623, 0.1736, 0.8579], ["O", 0.0831, 0.8112, 0.3906], ["Mg", 0.48, 0.4905, 0.3822], ["O", 0.5334, 0.4815, 0.9463], ["Ga", 0.9211, 0.3638, 0.2657], ["Mg", 0.9988, 0.2326, 0.0942], ["Ga", 0.4012, 0.967, 0.6472], ["Mg", 0.6743, 0.0197, 0.6971], ["Mg", 0.5765, 0.2301, 0.6582], ["Mg", 0.6982, 0.4623, 0.6159], ["Mg", 0.2916, 0.7634, 0.7332], ["Ga", 0.8622, 0.9698, 0.0635], ["O", 0.6239, 0.7089, 0.302], ["Ga", 0.0124, 0.1307, 0.3894], ["Mg", 0.367, 0.5002, 0.9071], ["Ga", 0.9073, 0.3896, 0.7966], ["O", 0.6378, 0.4853, 0.4547], ["O", 0.5343, 0.0525, 0.6125], ["O", 0.3793, 0.5284, 0.5113], ["O", 0.887, 0.0372, 0.3881], ["Ga", 0.7761, 0.1557, 0.8662], ["O", 0.2073, 0.4549, 0.3025], ["O", 0.4569, 0.3269, 0.3777], ["O", 0.8076, 0.994, 0.9082], ["O", 0.9861, 0.8704, 0.6057], ["Ga", 0.5525, 0.4781, 0.1076], ["Mg", 0.3683, 0.9138, 0.0952], ["O", 0.2243, 0.2678, 0.4581], ["O", 0.3022, 0.2057, 0.2151], ["O", 0.9551, 0.3978, 0.1058], ["Mg", 0.5621, 0.3186, 0.9009], ["Mg", 0.7099, 0.3495, 0.3887], ["Mg", 0.1143, 0.9807, 0.1112], ["Mg", 0.2771, 0.5587, 0.1892], ["O", 0.4021, 0.0944, 0.4256], ["Mg", 0.3154, 0.2519, 0.7724], ["O", 0.2489, 0.512, 0.0308], ["O", 0.6911, 0.6257, 0.6526], ["O", 0.3859, 0.7513, 0.0648], ["O", 0.9947, 0.8614, 0.0631], ["Mg", 0.7553, 0.0865, 0.3011], ["O", 0.5058, 0.8889, 0.2291], ["Mg", 0.2417, 0.6843, 0.9819], ["O", 0.7331, 0.0443, 0.1354], ["O", 0.2533, 0.0303, 0.0086], ["Mg", 0.5719, 0.0917, 0.447], ["Mg", 0.4671, 0.7659, 0.9056], ["O", 0.0453, 0.4686, 0.8349], ["Mg", 0.6729, 0.2127, 0.1314], ["Ga", 0.5804, 0.8444, 0.3721], ["Mg", 0.07, 0.7102, 0.5766], ["O", 0.3288, 0.7047, 0.3385], ["O", 0.977, 0.0737, 0.1054], ["Mg", 0.3652, 0.6996, 0.5096], ["O", 0.7167, 0.2731, 0.9756], ["Ga", 0.2174, 0.9845, 0.8559], ["O", 0.5365, 0.3199, 0.1281], ["O", 0.8483, 0.383, 0.6488], ["O", 0.5876, 0.3966, 0.7309], ["O", 0.5323, 0.7632, 0.5091], ["O", 0.1616, 0.6946, 0.165], ["O", 0.4102, 0.2286, 0.919], ["O", 0.1351, 0.2605, 0.9928], ["O", 0.9887, 0.2153, 0.5191], ["Mg", 0.5971, 0.7704, 0.6805], ["O", 0.7898, 0.2634, 0.2506], ["O", 0.6222, 0.7232, 0.8577], ["O", 0.4551, 0.8456, 0.7416], ["Mg", 0.0351, 0.8316, 0.8971], ["Ga", 0.2011, 0.304, 0.3006], ["Mg", 0.4631, 0.7137, 0.2163], ["O", 0.1429, 0.0535, 0.4049], ["Ga", 0.6175, 0.9324, 0.1125], ["O", 0.5849, 0.1421, 0.2734], ["O", 0.8905, 0.768, 0.8297], ["O", 0.1577, 0.2121, 0.7241], ["O", 0.046, 0.2511, 0.2709], ["Mg", 0.6707, 0.6508, 0.4681], ["Mg", 0.6486, 0.5618, 0.8289], ["Ga", 0.9483, 0.6116, 0.8371], ["O", 0.7061, 0.5258, 0.1228], ["Mg", 0.2043, 0.5197, 0.462], ["O", 0.2799, 0.8838, 0.5821], ["Ga", 0.4656, 0.2394, 0.2509], ["Ga", 0.9553, 0.7021, 0.3725], ["Ga", 0.3749, 0.2318, 0.4861], ["O", 0.9156, 0.2493, 0.8734], ["O", 0.0453, 0.6558, 0.9635], ["O", 0.2431, 0.9272, 0.2172], ["Mg", 0.4308, 0.4388, 0.65], ["Ga", 0.2047, 0.7866, 0.2891], ["Mg", 0.799, 0.4229, 0.0309], ["O", 0.8185, 0.5044, 0.8733], ["Mg", 0.1807, 0.5088, 0.7187], ["O", 0.9041, 0.6759, 0.2233], ["O", 0.3124, 0.4215, 0.7723], ["Mg", 0.9582, 0.4802, 0.5393], ["Mg", 0.283, 0.0514, 0.3203], ["O", 0.0562, 0.0028, 0.8394], ["Ga", 0.0127, 0.708, 0.1106], ["Mg", 0.2854, 0.1999, 0.0349], ["O", 0.6795, 0.2269, 0.5134], ["O", 0.3481, 0.6528, 0.848], ["Mg", 0.7387, 0.6793, 0.1802], ["Mg", 0.1059, 0.4302, 0.9942], ["O", 0.8735, 0.4217, 0.3993], ["O", 0.2216, 0.6561, 0.6214], ["Mg", 0.1254, 0.9291, 0.5145], ["Mg", 0.9136, 0.9641, 0.7341], ["Mg", 0.7479, 0.8219, 0.9027], ["O", 0.7371, 0.8287, 0.0794], ["O", 0.4156, 0.2698, 0.6301], ["O", 0.8287, 0.7397, 0.4637], ["Mg", 0.8274, 0.9104, 0.4913], ["O", 0.6193, 0.1443, 0.8088]]}, "run_times": ["r²SCAN and HSE06 on the channel's crystal in our DFT code (8 atoms): 9 s on 16 vCPUs (AMD EPYC).", "melt, quench and vibrations of the glass with PET-MAD, 6 runs (129 atoms): 2,548 to 2,621 s each on 4 vCPUs (AMD EPYC).", "r²SCAN relaxation of the glass in our DFT code, 6 runs (129 atoms): 105 to 604 s each on 16 vCPUs (AMD EPYC, Intel Xeon).", "levels of the glass in our DFT code, once with HSE06 and twice with dielectric-dependent PBE0, 6 runs (129 atoms): 422 to 652 s each on 16 vCPUs (AMD EPYC, Intel Xeon).", "melt and quench of the insulator on the channel with PET-MAD, 10 runs (251 atoms): 547 to 1,607 s each on 16 vCPUs (AMD EPYC, Intel Xeon).", "r²SCAN relaxation of the stack in our DFT code, 10 runs (251 atoms): 83 to 375 s each on 16 vCPUs (AMD EPYC, Intel Xeon)."]}